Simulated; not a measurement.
{"formula": "Zr10AuBi6", "space_group": "P-31m", "property": "optical response and colour of a metal", "method": {"name": "r²SCAN", "program": "dft", "known_error": "In our tests on 21 metals, its reflectance near 633 nm missed the measured one by 4 percentage points in the median, but by 19 to 28 in copper, TiN and AuAl₂, and in an earlier test by 38 in VN."}, "notes": ["The spectrum is that of independent particles, without local fields or spin–orbit coupling. The free electrons' damping isn't calculated, but taken as 0.1 eV. The transitions between bands are smeared by 0.1 eV, and their lifetimes, which would smooth peaks and dips, are left out.", "A reflectance is a flat surface's at normal incidence, and the colour is that of its mirror reflection in daylight. They and ε are means over polarisations. The film is free-standing and has that mean ε, and the sunlight is AM1.5G. The sphere is far smaller than the wavelength, and a value for a range is a mean over photon energy.", "The lowest plasmon is taken as the first energy at which ε₁ rises through zero with an ε₂ under 2, or under 5 if that zero is sharp. The strongest peak of energy loss can lie far higher. Over 8 eV ε₁ often grazes zero, so the plasmon can be many eV wide, and another zero could have counted. Its energy hasn't been tested against measurement."], "values": {"unscreened_plasma_energy_of_free_electrons_eV": 2.29, "least_unscreened_plasma_energy_over_polarisations_eV": 1.89, "polarisation_of_plasmon_and_onset": "along c", "lowest_plasmon_eV": 16.51, "interband_onset_eV": null, "reflectance_percent": {"450 nm": 44, "550 nm": 48, "633 nm": 50, "650 nm": 51}, "permittivity_at_633_nm": {"ε1": 1.9, "ε2": 18}, "interband_ε2": {"0.5 eV": 71, "0.75 eV": 43, "1 eV": 35, "1.25 eV": 30, "1.5 eV": 23, "2 eV": 17, "3 eV": 13, "5 eV": 14}, "colour_CIELAB": {"L*": 75, "a*": 0, "b*": 5, "C*": 5}, "sunlight_absorbed_by_an_opaque_piece_percent": 46, "daylight_through_a_10_nm_film_percent": 27, "width_of_hyperbolic_range_eV": 0.0, "absorption_of_a_small_sphere_in_water_um2_per_um3": {"400 to 700 nm": 15, "700 to 1350 nm": 5.4}, "mean_interband_ε2_from_800_to_2500_nm": 37}, "structure": {"cell": {"a": 8.776, "c": 5.936}, "sites": [["Zr", "2c", "1/3", "2/3", 0], ["Zr", "2d", "1/3", "2/3", 0.5], ["Zr", "6k", 0.2634, 0, 0.2635], ["Au", "1a", 0, 0, 0], ["Bi", "6k", 0.3848, 0, 0.7558]], "relaxed_in": "r²SCAN", "starting_structure": "a guess, made by putting other elements into another crystal's structure, and relaxing or resizing it with learned potentials"}, "ground_state": {"method": "r²SCAN", "program": "dft", "energy_above_hull_meV_per_atom": 20, "magnetic_order": "none"}, "notes_on_the_results": {"notes": ["The free electrons' plasma energy is 2.29 eV (1.9 across c and 2.9 along c). The plasmon is given for light polarised along c, where the crystal conducts best. That polarisation's ε₁ first rises through zero at 0.81 eV, but with an ε₂ of 48 that is too damped to count as a plasmon. The lowest zero that is sharp, or has little loss, is the plasmon at 16.51 eV.", "Up to 8 eV, the mean ε₂ of the transitions between bands has a local peak of 15 at 4.6 eV. For light polarised along c, the ε₂ of the transitions between bands is already over 1 at 0.3 eV, the lowest energy that is looked at, so no onset is given. A clear window, in which it stays under 1 just above the plasmon, is looked for only where the plasmon lies under 5 eV.", "The absorption of a small sphere of it in water has no strong, clear peak between 0.5 and 5 eV, but rises to 36 μm² per μm³ by 5 eV. The sphere's plasmon needs ε₁ near −3.5 and a small ε₂.", "From 0.88 eV to 1.87 eV, ε₁ is negative for one polarisation and positive for another, and that is the widest of several such stretches. But to count as hyperbolic it has to be larger in size than ε₂ in both, and no such range is 0.05 eV wide. Within that stretch it comes nearest at 1.48 eV, where ε is 3.7 + 23i across c and −5.9 + 26i along c."]}, "run_times": {"this_property": ["r²SCAN single point with independent-particle optics (17 atoms, 200 k-points, 277 bands, k·p interpolation between the k-points): 66 s on 16 vCPUs (AMD EPYC)."]}}